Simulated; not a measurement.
{"formula": "NbCr2B4", "space_group": "Immm", "property": "magnetic ground state among collinear orders", "method": {"name": "r²SCAN", "program": "dft", "known_error": "On metals of V to Ni other than oxides and halides in our tests, it told rightly whether a magnet has a net moment or is an antiferromagnet in 82 of 96, made strong magnets' net moments 14% too large on average, and gave moments to 13 of 22 that have no magnetic order. Its competing phases and elements may have used any of our builds. Put on one zero, their energies agreed within 0.13 meV per atom in nine of ten, but about one magnetic run in fifty ended in another state."}, "notes": ["The moments are spins alone, and a site's is that within a sphere whose radius is about 0.4 of its atom's shortest bond.", "r²SCAN puts the magnetic metals Cr, Fe and Co too low in energy beside many of their compounds, so one that has been made can seem unstable, most of all where that element is among its competing phases.", "Plain r²SCAN's moments in the antiferromagnetic metals that we tested were about right where the measured ones are large, but 1 to 2 μB too high where those are about 2 μB or less. Plain r²SCAN also gives moments, small or large, to many metals that have no magnetic order."], "caution": "Some of these results are doubtful; see the notes after them.", "values": {"magnetic_order": "antiferromagnetic", "kind_of_order_is_decided_in_this_method": true, "net_moment_μB_per_formula_unit": 0.0, "site_moments_μB": {"Cr": [1.7, -1.7]}, "list_of_orders": [{"order": "spins opposed in half of the Cr–Cr pairs at 2.75 Å, none at 3.21 Å and all at 4.86 Å", "energy_meV_per_magnetic_atom": -28}, {"order": "the ground state's order (spins opposed in half of the Cr–Cr pairs at 2.75 Å, all at 3.21 Å and all at 4.86 Å)", "energy_meV_per_magnetic_atom": -19.9}, {"order": "spins opposed in half of the Cr–Cr pairs at 2.75 Å, half at 3.21 Å and all at 4.86 Å", "energy_meV_per_magnetic_atom": -13.5}, {"order": "spins opposed in half of the Cr–Cr pairs at 2.75 Å, none at 3.21 Å and none at 4.86 Å", "energy_meV_per_magnetic_atom": -1.1}, {"order": "parallel spins", "energy_meV_per_magnetic_atom": 0}, {"order": "spins opposed in all of the Cr–Cr pairs at 2.75 Å, none at 3.21 Å and none at 4.86 Å", "energy_meV_per_magnetic_atom": 21}]}, "structure": {"cell": {"a": 3.019, "b": 3.167, "c": 13.182}, "sites": [["Nb", "2a", 0, 0, 0], ["Cr", "4j", 0.5, 0, 0.187], ["B", "4i", 0, 0, 0.4292], ["B", "4j", 0.5, 0, 0.3572]], "relaxed_in": "r²SCAN", "starting_structure": "a calculated one from the Alexandria database"}, "ground_state": {"method": "r²SCAN", "program": "dft", "energy_above_hull_meV_per_atom": 14}, "notes_on_the_results": {"notes": ["By their coarse meshes of k-points, the list's energies can be several meV off.", "Spins are opposed in half of the Cr–Cr pairs at 2.75 Å and in all at 3.02 Å.", "This is the lowest state found from 17 collinear starts. The list's distances and energies, per Cr, are from rougher runs with fewer k-points, on the structure relaxed from parallel spins. With the two compared states relaxed and with the full k-points, this state lies 42 meV per Cr below parallel spins. The order that is lowest in the list ends 5.1 meV per Cr above this one. The list leaves out further states, from +0.3 up.", "In its magnetic order, a distortion strains the crystal by up to 0.3%, which is averaged out in the structure that is given."]}}